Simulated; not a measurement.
{"formula": "Ba4AgAuO6", "space_group": "Cmcm", "property": "electric field gradients and quadrupole couplings", "method": {"name": "r²SCAN", "program": "dft", "known_error": "These runs use's own PAW data, which differ from the ground state's."}, "notes": ["The gradients are for atoms at rest. Vzz is the tensor's principal value of largest size. A coupling is the size of eQVzz/h, for the isotope's tabulated quadrupole moment Q (Stone, IAEA, INDC(NDS)-0833, 2021). A site's number counts its element's sites in the structure's order.", "Spin–orbit coupling is left out, which can move the gradients at and beside Au. In our tests it moved some heavy elements' by next to nothing, and Bi's in Bi₂Se₃ by over half.", "The remaining notes are on the crystal's structure and ground state.", "r²SCAN puts Cu's and Ag's filled d levels too high, so such a compound's gap is typically 0.8 to 1.5 eV too narrow, and can close."], "values": {"sites": {"Ag": {"Vzz_1e21_V_per_m2": -18.7, "asymmetry": 0.18}, "Ba1": {"Vzz_1e21_V_per_m2": -3.09, "asymmetry": 0.46, "isotope": "137Ba", "quadrupole_coupling_size_MHz": 17.6, "highest_NQR_line_MHz": 9.1}, "Ba2": {"Vzz_1e21_V_per_m2": -11.2, "asymmetry": 0.73, "isotope": "137Ba", "quadrupole_coupling_size_MHz": 64.1, "highest_NQR_line_MHz": 34.8}, "Au": {"Vzz_1e21_V_per_m2": 26.6, "asymmetry": 0.45, "Vzz_axis": "at 89° to its shortest bond (to O)", "isotope": "197Au", "quadrupole_coupling_size_MHz": 352, "highest_NQR_line_MHz": 182}, "O1": {"Vzz_1e21_V_per_m2": 12.8, "asymmetry": 0.1, "isotope": "17O", "quadrupole_coupling_size_MHz": 7.94, "highest_NQR_line_MHz": 2.38}, "O2": {"Vzz_1e21_V_per_m2": 14.4, "asymmetry": 0.15, "isotope": "17O", "quadrupole_coupling_size_MHz": 8.94, "highest_NQR_line_MHz": 2.67}, "O3": {"Vzz_1e21_V_per_m2": 6.56, "asymmetry": 0.15, "isotope": "17O", "quadrupole_coupling_size_MHz": 4.06, "highest_NQR_line_MHz": 1.21}}}, "structure": {"cell": {"a": 13.258, "b": 5.807, "c": 11.431}, "sites": [["Ag", "4c", 0, 0.4052, 0.25], ["Ba", "8e", 0.3536, 0, 0], ["Ba", "8g", 0.1457, 0.9338, 0.25], ["Au", "4a", 0, 0, 0], ["O", "8e", 0.1538, 0, 0], ["O", "8f", 0, 0.27, 0.6089], ["O", "8g", 0.1598, 0.4022, 0.25]], "relaxed_in": "r²SCAN", "starting_structure": "a measured one from the Crystallography Open Database"}, "ground_state": {"method": "r²SCAN", "program": "dft", "energy_above_hull_meV_per_atom": 0, "magnetic_order": "none"}, "notes_on_the_results": {"notes": ["By Löwdin's projections in the DFT code, Au's d orbitals hold 9.04 electrons, and dxy + dx²−y² − (dxz + dyz)/2 − dz² is −0.56, with z along the axis of Vzz. These counts move charge from anions to cations, so they compare only between sites with like neighbours, and to about 0.03 electron. A positive imbalance makes Vzz more positive, but uneven p orbitals, which aren't counted, often outweigh it.", "The gradient at Au is less sure than the known error says. Those of linear gold(I) were 11 to 38% too small, and those of square-planar gold(III) up to 1.9 mm/s off, most of all where the measured one is near zero."]}, "run_times": {"this_property": ["r²SCAN single point with electric field gradients (24 atoms, 120 k-points): 1.9 min on 4 vCPUs (Intel Xeon).", "r²SCAN single point (24 atoms, 120 k-points): 17 s on 16 vCPUs (AMD EPYC).", "Together these used 12 vCPU-minutes."]}}